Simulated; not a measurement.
{"formula": "Sr2CoN2", "space_group": "I4/mmm", "property": "surface energy and band edges", "of": {"face": "(1 0 1)", "termination": "Sr, with N at 0.76 Å beneath it as cut"}, "method": {"name": "r²SCAN on a slab, with HSE06 for the band edges that are marked so", "program": "dft", "known_error": "Magnets with a gap are untested, and on ten faces of other crystals ionisation energies were on average 0.8 eV too low in r²SCAN and 0.4 eV off in HSE06, and up to 1.7 and 1.1 too low."}, "notes": ["The slab was started in the crystal's magnetic order, and no other was tried at the face.", "The band edges are the crystal's own, and leave out the face's states in the gap.", "The moments are sizes, for each element's outermost atoms, however deep those lie. Each is within a sphere whose radius is about 0.4 of its atom's shortest bond, so a change in that bond at the face changes the value by that alone.", "The cut breaks 15.8 Sr–N (2.71 Å) bonds per nm², for the two new faces together.", "The slab's atoms weren't shaken in DFT, so any distortion that orders the orbitals at the face may have been missed. In our tests with a U on six faces whose ions have a choice of orbitals, shaking lowered two surface energies, by 12 and 23%.", "The slab is bare and stoichiometric. A learned potential (PET-OMat) chose its cut and starting positions, from which r²SCAN relaxed it, with its middle held. A reconstruction may have been missed.", "The remaining notes are on the crystal's structure and ground state.", "r²SCAN can choose the wrong magnetic order, or give one to a crystal that really has none."], "caution": "Some of these results are doubtful; see the notes after them.", "structure": {"cell": {"a": 3.829, "c": 12.648}, "sites": [["Sr", "4e", 0, 0, 0.3484], ["Co", "2a", 0, 0, 0], ["N", "4e", 0, 0, 0.1402]], "relaxed_in": "r²SCAN", "starting_structure": "a calculated one from the Materials Project", "slab": {"atoms": 30, "thickness_A": 22.0, "surface_cell": {"a": 3.83, "b": 6.88, "gamma": 106.2}}}, "values": {"surface_energy_J_per_m2": 1.14, "ionisation_energy_eV": 2.17, "electron_affinity_eV": 1.47, "ionisation_energy_hse06_eV": 2.69, "electron_affinity_hse06_eV": 0.41, "gap_at_face_eV": 0.54, "filled_surface_states_above_valence_top_eV": 0.16, "tensile_surface_stress_averaged_over_directions_N_per_m": 0.3, "outer_atoms_move_out_from_slab_middle_A": {"Sr": -0.17}, "moment_within_spheres_of_topmost_atoms_μB": {"Co": 2.05}, "their_moment_within_spheres_in_the_crystal_μB": {"Co": 2.06}}, "ground_state": {"method": "r²SCAN", "program": "dft", "energy_above_hull_meV_per_atom": 0, "magnetic_order": "antiferromagnetic"}, "notes_on_the_results": {"notes": ["The final run leaves forces of up to 0.21 eV/Å, so the slab isn't fully relaxed.", "The final run lies 0.04 J/m² above the end of the relaxation, so it may be in another state of its spins or orbitals, in which the atoms weren't relaxed.", "The remaining notes are on the crystal's structure and ground state.", "Without a U, the gap in r²SCAN of a compound with moments on an open d shell can be several times too narrow."]}, "run_times": {"this_property": ["The learned potential PET-OMat, first guess at the structure, which DFT may not use (10 atoms): 8 s on 4 vCPUs (Intel Xeon).", "The learned potential PET-OMat, screening and relaxations of candidate slabs, 3 runs (at most 96 atoms): from 47 s (1 face) to 3.4 min (13 faces) on 16 vCPUs (AMD EPYC), summing to 5.4 min.", "r²SCAN relaxation in a fixed cell, 6 runs (spin-polarised, cell with vacuum): from 15 s (20 atoms, 18 k-points, 4 steps) to 3.8 min (60 atoms, 12 k-points, 4 steps) on 16 vCPUs (AMD EPYC), summing to 8.8 min.", "r²SCAN single point, 10 runs (spin-polarised): from 10 s (10 atoms, 320 k-points) to 3.9 min (60 atoms, 15 k-points, cell with vacuum) on 16 vCPUs (AMD EPYC), summing to 10 min.", "r²SCAN single point, 2 runs (20 atoms, 15 k-points, spin-polarised, cell with vacuum): 20 to 55 s each on 4 vCPUs (AMD EPYC).", "r²SCAN single point with band energies, 3 runs (spin-polarised, cell with vacuum): from 62 s (30 atoms, 32 k-points, bands at 26 k-points) to 4.2 min (60 atoms, 15 k-points, bands at 17 k-points) on 16 vCPUs (AMD EPYC), summing to 6.8 min.", "r²SCAN single point with band energies, 2 runs (10 atoms, bands at 1 k-point, spin-polarised): 9 s (36 k-points) and 13 s (135 k-points) on 4 vCPUs (AMD EPYC).", "HSE06 single point with band energies (10 atoms, 36 k-points, bands at 2 k-points, spin-polarised): 17 s on 16 vCPUs (AMD EPYC).", "HSE06 single point, 3 runs (spin-polarised, cell with vacuum): from 97 s (20 atoms, 15 k-points) to 11 min (40 atoms, 6 k-points) on 16 vCPUs (AMD EPYC), summing to 15 min.", "Together these used 12 vCPU-hours.", "These runs were for 3 cuts of its faces together."]}}